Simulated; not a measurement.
{"formula": "Sr2SiS4", "space_group": "P2_1/m", "property": "Seebeck coefficient against doping and temperature", "of": {"carriers": "electrons"}, "method": {"name": "Boltzmann equation at a constant relaxation time, on HSE06's bands with spin–orbit coupling, as our own script fitted them to its levels and r²SCAN's", "program": "The DFT code and BoltzTraP2 26.3.1"}, "notes": ["BoltzTraP2 interpolated the bands from 307 k-points that symmetry leaves distinct, and misses further points near the edges by about 1 meV.", "Each mass is that of one parabolic band with as many electrons and the same conductivity or Seebeck coefficient.", "The values without an axis are for grains of all orientations side by side. In so low a symmetry the axes are the conductivity's principal ones, which are found anew at each doping and temperature.", "While one sign of carrier conducts, the coefficient depends on how the relaxation time changes with energy, and not on its length. The second set of values has scattering in proportion to the density of states, which in doped crystals missed measurements by more, nearly always falling short, and sometimes had the wrong sign.", "Doping only moves the Fermi level in the static crystal's bands, which is crude at 10²¹ per cm³. Phonon drag and polarons are left out, and whether the crystal can be so doped or so heated isn't calculated.", "The remaining notes are on the crystal's structure and ground state.", "The gap in r²SCAN is typically 20 to 30% too narrow, by our tests."], "caution": "Some of these results are doubtful; see the notes after them.", "structure": {"cell": {"a": 6.602, "b": 6.659, "c": 8.261, "beta": 108.25}, "sites": [["Sr", "2e", 0.216, 0.25, 0.0482], ["Sr", "2e", 0.2751, 0.25, 0.5707], ["Si", "2e", 0.7788, 0.25, 0.2033], ["S", "2e", 0.5827, 0.25, 0.3644], ["S", "2e", 0.6134, 0.25, 0.9382], ["S", "4f", 0.0101, 0.5016, 0.737]], "relaxed_in": "r²SCAN", "starting_structure": "a calculated one from the Materials Project"}, "values": {"net_doping_per_cm3": [1e+18, 1e+19, 1e+20, 1e+21], "seebeck_coefficient_microvolt_per_K": {"300 K": [-484, -288, -115, -33], "600 K": [-576, -378, -192, -67], "900 K": [-634, -437, -246, -98]}, "seebeck_coefficient_with_scattering_by_density_of_states_microvolt_per_K": {"300 K": [-437, -244, -82, -13], "600 K": [-524, -327, -143, -22], "900 K": [-574, -377, -186, -37]}, "seebeck_coefficient_by_axis_microvolt_per_K": {"best conducting": {"300 K": [-485, -290, -118, -34], "600 K": [-580, -383, -197, -70], "900 K": [-640, -443, -251, -101]}, "second": {"300 K": [-473, -277, -102, -35], "600 K": [-554, -357, -169, -66], "900 K": [-610, -412, -222, -94]}, "third": {"300 K": [-499, -303, -127, -27], "600 K": [-593, -395, -206, -63], "900 K": [-648, -450, -257, -96]}}, "conductivity_over_relaxation_time_1e18_per_ohm_m_s": {"300 K": [0.033, 0.33, 3.3, 30], "600 K": [0.032, 0.32, 3.2, 29], "900 K": [0.031, 0.31, 3.1, 28]}, "conductivity_over_relaxation_time_by_axis_1e18_per_ohm_m_s": {"best conducting": {"300 K": [0.048, 0.48, 4.8, 49], "600 K": [0.048, 0.48, 4.9, 48], "900 K": [0.048, 0.48, 4.8, 46]}, "second": {"300 K": [0.032, 0.32, 2.9, 24], "600 K": [0.028, 0.27, 2.5, 23], "900 K": [0.024, 0.24, 2.3, 22]}, "third": {"300 K": [0.018, 0.19, 2.1, 16], "600 K": [0.021, 0.21, 2.2, 17], "900 K": [0.022, 0.22, 2.2, 16]}}, "fermi_level_above_the_conduction_band_bottom_eV": {"300 K": [-0.08, -0.02, 0.08, 0.35], "600 K": [-0.22, -0.1, 0.05, 0.34], "900 K": [-0.37, -0.19, 0.0, 0.32]}, "conductivity_mass_in_electron_masses": {"300 K": [0.86, 0.86, 0.87, 0.95], "600 K": [0.87, 0.87, 0.88, 0.96], "900 K": [0.9, 0.9, 0.91, 1.0]}, "seebeck_mass_in_electron_masses": {"300 K": [0.93, 0.93, 0.92, 1.1], "600 K": [0.95, 0.95, 0.96, 1.2], "900 K": [0.99, 1.0, 1.0, 1.2]}, "highest_power_factor_over_relaxation_time_1e10_W_per_m_K2_s": {"300 K": 4.4, "600 K": 13, "900 K": 27}, "doping_at_that_power_factor_per_cm3": {"300 K": 8e+19, "600 K": 4e+20, "900 K": 9e+20}, "seebeck_coefficient_at_that_power_factor_microvolt_per_K": {"300 K": -130, "600 K": -99, "900 K": -102}, "with_a_coefficient_of_at_least_100_microvolt_per_K": {"highest_power_factor_over_relaxation_time_1e10_W_per_m_K2_s": {"600 K": 13}, "doping_at_that_power_factor_per_cm3": {"600 K": 4e+20}, "seebeck_coefficient_at_that_power_factor_microvolt_per_K": {"600 K": -101}}, "gap_of_these_bands_eV": 3.96}, "ground_state": {"method": "r²SCAN", "program": "dft", "energy_above_hull_meV_per_atom": 0, "magnetic_order": "none"}, "notes_on_the_results": {"notes": ["The bands are r²SCAN's, corrected by a fit to HSE06's own levels at 38 k-points. Near the edges the fit misses a point that is left out of it by about 3 meV, on average.", "The bands have a gap of 3.96 eV, against a gap of 3.40 eV in r²SCAN with spin–orbit coupling.", "Within 0.3 eV of their bottom, the conduction bands have minima at the zone-boundary point k = (0.5, 0, 0) (one valley). Here k is in the reciprocal axes of the conventional cell. Valleys with a barrier of under 15 meV between them count as one.", "The highest power factor is sought among the dopings of 10¹⁷ to 10²¹ per cm³ that give the coefficient the carriers' own sign, and leave the Fermi level within 0.5 eV of the gap. At 600 K its coefficient is under 100 μV/K in size, so the carriers' own conduction of heat would leave a poor thermoelectric.", "The remaining notes are on the crystal's structure and ground state.", "Learned potentials relaxed some other structures of this formula and put them higher, and DFT didn't calculate them, so one may still be lower."], "on_the_method": {"known_error": "In our only tests with gaps over 1 eV in r²SCAN, on three oxides and TiCoSb, whose gaps reach 2.2 eV, it fell short of all 14 measured coefficients, typically by a third."}}, "run_times": {"this_property": ["r²SCAN+SOC single point with band energies, 7 runs (14 atoms, 24 k-points): from 10 s (bands at 8 k-points) to 46 s (bands at 88 k-points) on 16 vCPUs (AMD EPYC), summing to 3.4 min.", "Gaussian-process model of a hybrid's correction to the bands, 3 runs: 2 s each on 4 vCPUs (Intel Xeon), summing to 6 s.", "HSE06+SOC single point with band energies, 2 runs (14 atoms, 18 k-points, light settings): 2.3 min (bands at 12 k-points) and 3.2 min (bands at 18 k-points) on 16 vCPUs (AMD EPYC).", "BoltzTraP2, band interpolation and Boltzmann transport (14 atoms, 14 bands, 307 irreducible k-points): 4 s on 4 vCPUs (Intel Xeon).", "BoltzTraP2, band interpolation and search for valleys (14 atoms, 14 bands, 307 irreducible k-points): 3 s on 4 vCPUs (Intel Xeon).", "Together these used 2.4 vCPU-hours."]}}